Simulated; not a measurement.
{"formula": "SrAu2SnS4", "space_group": "I222", "property": "surface energy and band edges", "of": {"face": "(1 0 1)", "termination": "half a plane of Au, with S at 0.60 Å beneath it as cut"}, "method": {"name": "r²SCAN+rVV10 on a slab, with HSE06 for the band edges that are marked so", "program": "dft", "known_error": "In our tests on ten faces, ionisation energies were on average 0.4 eV off in HSE06 and 0.8 in r²SCAN, and up to 1.1 and 1.7 too low (MgO), and seven faces' affinities 0.3 and 0.4 eV off on average, and up to 0.9 and 1.2; the surface energy is untested."}, "notes": ["Layers, chains or molecules can stay where the learned potential left them, with forces under the limit, so the outer atoms' moves are unsure.", "The cut leaves half of one plane on each side, and a face that ends in a whole plane can have very different values.", "The slab is bare and stoichiometric. A learned potential (PET-OMat) chose its cut and starting positions, from which r²SCAN+rVV10 relaxed it, with its middle held. A reconstruction may have been missed.", "The values leave out spin–orbit coupling."], "caution": "Some of these results are doubtful; see the notes after them.", "structure": {"cell": {"a": 6.514, "b": 7.61, "c": 8.038}, "sites": [["Sr", "2a", 0, 0, 0], ["Au", "4h", 0.5, 0.3048, 0], ["Sn", "2d", 0, 0.5, 0], ["S", "8k", 0.212, 0.3086, 0.83]], "relaxed_in": "r²SCAN+rVV10", "starting_structure": "a calculated one, made by putting other elements into a structure from the Materials Project or the Crystallography Open Database and relaxing it with the learned potential PET-OMat", "slab": {"atoms": 64, "thickness_A": 20.2, "surface_cell": {"a": 7.61, "b": 10.35, "gamma": 90.0}}}, "values": {"surface_energy_J_per_m2": null, "ionisation_energy_eV": 5.76, "electron_affinity_eV": 4.71, "ionisation_energy_hse06_eV": 6.0, "electron_affinity_hse06_eV": 4.45, "gap_at_face_eV": 1.05, "tensile_surface_stress_averaged_over_directions_N_per_m": -1.3, "outer_atoms_move_out_from_slab_middle_A": {"Au": {"least": -1.49, "greatest": -1.23}}}, "ground_state": {"method": "r²SCAN+rVV10", "program": "dft", "energy_above_hull_meV_per_atom": 57, "magnetic_order": "none"}, "notes_on_the_results": {"notes": ["Relaxed in a learned potential, the crystal would itself distort in this face's cell. That may have lowered the surface energy by up to 0.04 J/m², so it isn't given as a value. The slab's free planes may have distorted too, so its other values are less sure.", "Relaxing forms new Au–S bonds of 2.27 Å in place of severed ones.", "It moves Au atoms by up to 1.8 Å, so the values are of a face that has rearranged, and may no longer end as it was cut.", "The cut breaks 5.1 Au–S (2.32 Å) bonds per nm², besides 5.1 Au–S (3.11 Å) and 5.1 Sr–S (3.56 Å) contacts, for the two new faces together.", "The remaining notes are on the crystal's structure and ground state.", "At its size, the gap in r²SCAN+rVV10 is typically 20 to 40% too narrow, by our tests, and can be under half the real one."]}, "run_times": {"this_property": ["The learned potential PET-OMat, first guess at the structure, which DFT may not use (8 atoms): 9 s on 4 vCPUs (AMD EPYC).", "The learned potential PET-OMat, screening and relaxations of candidate slabs, 5 runs (at most 128 atoms): from 90 s (1 face) to 5.9 min (12 faces) on 16 vCPUs, summing to 13 min.", "r²SCAN+rVV10 relaxation in a fixed cell, 6 runs (6 k-points, cell with vacuum): from 16 s (24 atoms, 5 steps) to 86 s (64 atoms, 7 steps) on 16 vCPUs (Intel Xeon), summing to 5.6 min.", "r²SCAN+rVV10 single point, 10 runs: from 20 s (48 atoms, 4 k-points, cell with vacuum) to 8.0 min (56 atoms, 45 k-points, cell with vacuum) on 16 vCPUs (Intel Xeon), summing to 15 min.", "r²SCAN+rVV10 single point, 6 runs: from 14 s (8 atoms, 84 k-points) to 38 s (24 atoms, 12 k-points, cell with vacuum) on 4 vCPUs (Intel Xeon), summing to 2.4 min.", "r²SCAN+rVV10 single point with band energies, 3 runs (cell with vacuum): from 44 s (40 atoms, 12 k-points, bands at 16 k-points) to 2.8 min (64 atoms, 6 k-points, bands at 14 k-points) on 16 vCPUs (Intel Xeon), summing to 6.0 min.", "r²SCAN+rVV10 single point with band energies, 2 runs (8 atoms, bands at 1 k-point): 10 s (32 k-points) and 16 s (96 k-points) on 4 vCPUs (Intel Xeon).", "HSE06 single point (8 atoms, 96 k-points): 13 s on 16 vCPUs (AMD EPYC).", "HSE06 single point, 3 runs (4 k-points, cell with vacuum): from 36 s (24 atoms) to 2.4 min (48 atoms) on 16 vCPUs (Intel Xeon), summing to 5.3 min.", "Together these used 12 vCPU-hours.", "These runs were for 4 cuts of its faces together."]}}